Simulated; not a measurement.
{"formula": "FePt2Sn4", "space_group": "R-3m", "property": "magnetic moments under pressure", "method": {"name": "r²SCAN, from cells of slightly less and more volume with the shape and atoms relaxed, at 0 K", "program": "dft", "known_error": "In our tests of r²SCAN on three strongly magnetic metals, the net moment's fall with pressure was within 12% of the measured one in two of them, but three times too small in YFe₂, and in 29 crystals whose d ln m/d ln V was 1 or more, another meta-GGA found no magnetic order in half, and typically differed by a factor of two in the rest."}, "notes": ["The values leave out spin–orbit coupling.", "The remaining notes are on the crystal's structure and ground state.", "r²SCAN puts the magnetic metals Cr, Fe and Co too low in energy beside many of their compounds, so one that has been made can seem unstable, most of all where that element is among its competing phases.", "r²SCAN can give a metal moments that are too large, or that the real one lacks, and can choose the wrong order."], "caution": "Some of these results are doubtful; see the notes after them.", "structure": {"cell": {"a": 4.325, "c": 27.168}, "sites": [["Fe", "3a", 0, 0, 0], ["Pt", "6c", 0, 0, 0.0949], ["Sn", "6c", 0, 0, 0.2011], ["Sn", "6c", 0, 0, 0.3791]], "relaxed_in": "r²SCAN", "starting_structure": "a calculated one from the Alexandria database"}, "values": {"log_moment_slope_with_log_volume": null, "hydrostatic_bulk_modulus_GPa": null}, "ground_state": {"method": "r²SCAN", "program": "dft", "energy_above_hull_meV_per_atom": 51, "magnetic_order": "antiferromagnetic"}, "notes_on_the_results": {"notes": ["Under pressure the cell's shape doesn't follow smoothly, so the numbers that follow may be far off, and don't count as results. With 2% less and more volume (steps of 0.02 in ln V), and the shape and atoms relaxed, in the same magnetic order, the pressure changes by +2.21 and −1.85 GPa, which is a bulk modulus of 101 GPa. Each 1% of volume changes a by 0.38% and c by 0.25%. The integral of the spin density's size, which is 0.48 μB per atom, changes by −2.33% when squeezed and by +3.38% when stretched, so d ln m/d ln V is 1.43.", "The remaining notes are on the crystal's structure and ground state.", "In its magnetic order, a distortion strains the crystal by up to 0.3% and shifts atoms by up to 0.01 Å, which is averaged out in the structure that is given."]}, "run_times": {"this_property": ["r²SCAN relaxation in a fixed cell, 9 runs (14 atoms, 360 k-points, spin-polarised): from 70 s (2 steps) to 3.7 min (3 steps) on 16 vCPUs (Intel Xeon), summing to 17 min."]}}